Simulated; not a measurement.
{"formula": "Na2UF6", "space_group": "P-3", "property": "effective masses", "method": {"name": "r²SCAN+U without spin–orbit coupling or phonons, as the bare bands' conductivity masses, averaged over each edge's carriers at 300 K", "program": "The DFT code and BoltzTraP2 26.3.1"}, "notes": ["A carrier's mass is the harmonic mean over directions.", "The distance to the next band is the least at one k-point, among the states within 0.1 eV of the edge.", "The moments are held in their order, which a real crystal may have lost at 300 K. Another order, even of nearly the same energy, can halve or double a heavy mass.", "Values are capped at 50 mₑ. A heavier mass is only rough, and the interpolation's noise can make it far too light.", "These masses can depend strongly on the U, and with the same U two codes differed by a quarter in one of our tests. Real carriers in such a crystal may hop as small polarons, which are left out.", "In reality an actinide's 5f bands are much changed by spin–orbit coupling and by correlation, which are left out, so the figures for any edge that is made of them are only a rough guide.", "Coordinates of k are in the reciprocal axes of the conventional cell.", "The remaining notes are on the crystal's structure and ground state.", "The ground state's moments on uranium are the spins alone, without the orbital moments that spin–orbit coupling brings. The real moments on uranium, and their order, may be quite different, or they may vanish.", "In our tests on UO₂, CeO₂ and CeF₃, the gap in r²SCAN+U was about 1 to 3 eV too narrow (against the measured gaps in Chen and Kaltsoyannis, J. Phys. Chem. C 126, 11426, 2022; Lukens et al., Chemical Science, 2023; and Itoh et al., Journal of Luminescence, 2009).", "With spin–orbit coupling a gap in r²SCAN+U is usually too narrow, so it needn't be nearer the real one than the gap without.", "r²SCAN+U can choose the wrong magnetic order, or give one to a crystal that really has none."], "caution": "Some of these results are doubtful; see the notes after them.", "values": {"electron_mass_mₑ": "over 50", "electron_masses_by_direction_mₑ": {"in the ab plane": "over 50", "along c": "over 50"}, "electron_density_of_states_mass_mₑ": "over 50", "conduction_bottom_at": "L", "distance_to_the_next_conduction_band_of_its_spin_eV": 0.0, "hole_mass_mₑ": "over 50", "hole_masses_by_direction_mₑ": {"in the ab plane": "over 50", "along c": "over 50"}, "hole_density_of_states_mass_mₑ": 40, "effective_density_of_valence_states_at_300_K_per_cm3": 6.2e+21, "valence_top_at": "near k = (0.67, −0.33, 0.04)", "distance_to_the_next_valence_band_of_its_spin_eV": 0.06}, "structure": {"cell": {"a": 6.085, "c": 7.165}, "sites": [["Na", "1a", 0, 0, 0], ["Na", "1b", 0, 0, 0.5], ["Na", "2d", "1/3", "2/3", 0.1255], ["U", "2d", "1/3", "2/3", 0.6428], ["F", "6g", 0.0841, 0.3917, 0.393], ["F", "6g", 0.0925, 0.384, 0.8559]], "relaxed_in": "r²SCAN+U (U = 1 eV on uranium)", "starting_structure": "a measured one from the Crystallography Open Database"}, "ground_state": {"method": "r²SCAN+U", "program": "dft", "energy_above_hull_meV_per_atom": 0, "magnetic_order": "antiferromagnetic", "kind_of_order_is_decided_in_this_method": false}, "notes_on_the_results": {"notes": ["The conduction band comes within 0.02 eV of its bottom at a point near k = (0.33, 0.32, 0.47) too.", "Electrons, whose edge lies at L: 1900 mₑ in the ab plane and 1200 along c, with a harmonic mean of 1600. Their band comes within 0.02 eV of that edge at a point near k = (0.33, 0.32, 0.47), where the gap counts as direct. Their density-of-states mass, with all bands and valleys, is 59 mₑ. At the edge's own wavevector, the next band of its spin lies 0.01 eV higher. Among the states within 0.1 eV of the edge, that vertical distance falls to zero.", "The valence band comes within 0.02 eV of its top at a point near k = (0.33, 0.32, 0.47) too.", "Holes, whose edge lies at a point near k = (0.67, −0.33, 0.04): 260 mₑ in the ab plane and 630 along c, with a harmonic mean of 320. Their band comes within 0.02 eV of that edge at a point near k = (0.33, 0.32, 0.47), where the gap counts as direct. Their density-of-states mass, with all bands and valleys, is 39.5 mₑ. At the edge's own wavevector, the next band of its spin lies 0.07 eV lower. Among the states within 0.1 eV of the edge, that vertical distance falls to about 0.06 eV.", "The gap of these bands, 2.09 eV, is well under HSE06's, 3.71, so their edges may be other states than the real ones, or have other shapes.", "The remaining notes are on the crystal's structure and ground state.", "The crystal's relaxation began in space group P3 with 18 atoms in the primitive cell, and ended within 0.03 Å of the higher symmetry of space group P-3.", "The magnetic order is undecided, since the lowest states are too close to rank with confidence.", "The gap depends on the order: in r²SCAN+U and on the same k-points, another state, with a net moment of 2.0 μB per formula unit, has a gap that is 0.14 eV narrower."], "on_the_method": {"known_error": "We have no test on magnets or on bands as narrow as its electrons' and holes', whose masses depend strongly on the functional and the U, and whose real carriers often hop as small polarons."}}, "run_times": {"this_property": ["r²SCAN+U single point with band energies, 5 runs (18 atoms, 180 k-points, spin-polarised): from 28 s (bands at 2 k-points) to 94 s (bands at 320 k-points) on 16 vCPUs (AMD EPYC), summing to 4.8 min.", "BoltzTraP2, band interpolation and Boltzmann transport (18 atoms, 8 bands, 52 irreducible k-points): 5 s on 4 vCPUs (AMD EPYC).", "Together these used 77 vCPU-minutes."]}}